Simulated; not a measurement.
{"formula": "CaSbF5", "space_group": "P2_1/c", "property": "relaxed structure and formation energy", "method": {"name": "r²SCAN", "program": "dft", "known_error": "On oxides and halides in our tests, it missed measured formation enthalpies by 0.07 eV per atom and volumes by 1% on average. Its competing phases and elements may have used one too. Put on one zero, their energies agreed within 0.13 meV per atom in nine of ten, but about one magnetic run in fifty ended in another state."}, "notes": ["DFT took every step of the relaxation. No distortion of lower symmetry was looked for, except any that an order of spins or orbitals brings, so the crystal may be unstable against one.", "The values with spin–orbit coupling rest on a further run, with no atom moved. All the others leave it out.", "The hull is built from a list of measured and predicted phases of these elements, in the same method. Most of those were relaxed by a learned potential and then loosely by DFT, which in a few left the potential's cell as it was.", "A label such as F1 counts that element's sites, in the structure's order.", "The formation energy is relative to fcc Ca, rhombohedral Sb and F₂ molecules.", "The gap of a halide in r²SCAN is typically 25 to 35% too narrow, by our tests."], "caution": "Some of these results are doubtful; see the notes after them.", "values": {"formation_energy_eV_per_atom": -3.223, "energy_above_hull_meV_per_atom": 14, "cohesive_energy_eV_per_atom": 4.51, "band_gap_eV": 4.9, "gap_is_direct": false, "least_direct_gap_eV": 4.94, "density_g_per_cm3": 4.2, "volume_Å3_per_atom": 14.51, "magnetic_order": "none", "formation_energy_with_spin_orbit_eV_per_atom": -3.216, "band_gap_with_spin_orbit_eV": 4.86, "least_direct_gap_with_spin_orbit_eV": 4.9, "dimensions_of_bonding": 3, "is_polar": false, "nearest_neighbours_Å": {"Sb–F": 1.99, "Ca–F": 2.26}, "neighbours": {"Ca": "7 F at 2.26 to 2.49 Å [2 more F at 3.05 to 3.11 Å]", "Sb": "5 F (1 at 1.99, 2 at 2.08 and 2 at 2.17 Å)", "F1 and F2": "1 Sb at 2.17 Å and 2 Ca at 2.35 to 2.43 Å", "F3, F4 and F5": "1 Sb at 1.99 to 2.08 Å and 1 Ca at 2.26 to 2.49 Å"}, "shortest_distances_of_other_pairs_Å": {"Ca–Sb": 3.64}, "lowest_mixture_of_other_formulas": [{"formula": "SbF3", "space_group": "Ama2", "share_of_atoms": 0.571, "formation_energy_eV_per_atom": -2.482, "structure_is_from": "the Materials Project"}, {"formula": "CaF2", "space_group": "Fm-3m", "share_of_atoms": 0.429, "formation_energy_eV_per_atom": -4.245, "structure_is_from": "the Materials Project"}], "energy_above_that_mixture_meV_per_atom": 14, "lower_form_from_a_second_start": {"space_group": "Cmcm", "cell": {"a": 5.764, "b": 5.927, "c": 11.328}, "sites": [["Ca", "4a", 0, 0, 0], ["Sb", "4c", 0, 0.3875, 0.25], ["F", "4c", 0, 0.0555, 0.25], ["F", "16h", 0.2276, 0.2942, 0.1094]]}}, "structure": {"cell": {"a": 5.989, "b": 10.875, "c": 8.046, "beta": 129.18}, "sites": [["Ca", "4e", -0.0061, 0.0123, 0.2477], ["Sb", "4e", 0.4365, 0.748, 0.6577], ["F", "4e", 0.1459, 0.5989, 0.0607], ["F", "4e", 0.1655, 0.5922, 0.5933], ["F", "4e", 0.1413, 0.7335, 0.3415], ["F", "4e", 0.3889, 0.1156, 0.918], ["F", "4e", 0.4071, 0.1232, 0.4379]], "relaxed_in": "r²SCAN", "before_relaxation": {"source": "a calculated one from the Alexandria database", "space_group": "P2_1/c", "cell": {"a": 6.153, "b": 10.638, "c": 8.576, "beta": 122.86}, "sites": [["Ca", "4e", 0.0253, 0.0175, 0.2892], ["Sb", "4e", 0.4307, 0.7342, 0.6588], ["F", "4e", 0.1345, 0.6096, 0.0423], ["F", "4e", 0.1844, 0.5879, 0.6434], ["F", "4e", 0.2091, 0.6957, 0.385], ["F", "4e", 0.3411, 0.0972, 0.8518], ["F", "4e", 0.3813, 0.1436, 0.4333]]}}, "notes_on_the_results": {"notes": ["The crystal's relaxation moved far from the starting structure.", "Through its 7 F, Ca shares edges with 2 Ca and 1 Sb, and corners with 5 Sb. Through its 5 F, Sb shares an edge with 1 Ca, and corners with 5 Ca.", "Started from a learned potential's guess instead, DFT relaxes the crystal into another form, with space group Cmcm and 13.82 Å³ per atom, which is 3 meV per atom lower.", "Neighbours in that form: Ca has 10 F (4 at 2.34, 4 at 2.51 and 2 at 2.85 Å). Sb has 5 F (1 at 1.97 and 4 at 2.14 Å). F1 has 1 Sb at 1.97 Å and 2 Ca at 2.85 Å. F2 has 1 Sb at 2.14 Å and 2 Ca at 2.34 and 2.51 Å. The shortest Ca–Sb distance is 3.65 Å.", "The other values and the later notes are of the crystal, and not of that form.", "Another structure of this formula, one from the Materials Project in space group Cmcm, lies 3 meV per atom below the crystal, which counts as a tie, and its volume is about 5% smaller.", "No moments survive from a start with parallel spins.", "The band gap is indirect, from a point near k = (0.26, 0, 0.02) to the zone-boundary point k = (0.5, 0, 0). The least direct gap lies at the zone-boundary point k = (0.5, 0, 0). Here k is in the reciprocal axes of the conventional cell."]}, "run_times": {"relaxation_and_ground_state": ["The learned potential PET-MAD, first guess at the structure, which DFT may not use (28 atoms): 22 s on 4 vCPUs (AMD EPYC).", "r²SCAN single point, 3 runs (28 atoms): from 12 s (24 k-points, spin-polarised) to 15 s (96 k-points) on 16 vCPUs (AMD EPYC), summing to 40 s.", "r²SCAN single point (28 atoms, 16 k-points): 16 s on 4 vCPUs (AMD EPYC).", "r²SCAN relaxation, 5 runs (28 atoms): from 12 s (16 k-points, 2 steps) to 22 s (100 k-points, 2 steps) on 16 vCPUs (AMD EPYC), summing to 86 s.", "r²SCAN single point with band energies, 2 runs (28 atoms, 36 k-points): 15 s (bands at 15 k-points) and 23 s (bands at 86 k-points) on 16 vCPUs (AMD EPYC).", "r²SCAN+SOC single point with band energies (28 atoms, 16 k-points, bands at 15 k-points): 31 s on 16 vCPUs (AMD EPYC).", "Together these used 55 vCPU-minutes."]}}